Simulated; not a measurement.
{"series": "Scattering at V3Si(100), ending in Si and V, with roughness on the atoms' scale", "what_changes": "the roughness", "about": "These values are gathered from the members' own records, and the series may have further members that aren't given here. A pair of members is compared in the methods that have both. The methods disagree on it if two put it in opposite orders, each by more than any stated margin, and it's otherwise too close to tell if one is within that margin. Signs are counted likewise. A percentage is null where the mean size is within the margin. Agreement between methods doesn't show that they're right.", "quantities": [{"quantity": "drift_lost", "methods_and_checks": ["Plane-wave PAW DFT in the DFT code gave the probabilities with which the face reflects each Bloch state at the Fermi level of a half-infinite crystal into each other one. Boltzmann's equation then gave what that costs a current along the face, with the crystal's own band velocities and one mean free path for all states. Nothing is fitted. Structures were relaxed in r²SCAN (with rVV10 under a sheet), in cells about 1 nm wide, but for steps and ordered layers. A learned potential first relaxed any defects and roughness, and annealed or melted any cover that was laid at random, which may have ordered. All methods share those structures. Faces and their endings were chosen by their geometry, and not by their energies. drift_lost is 0 for a face that keeps every electron's velocity along it, and 1 for a diffuse one, and it passes 1 where electrons are turned back. One minus it is the specularity that gives a thick film the same resistivity under Fuchs' boundary condition on this crystal's own Fermi surface. That isn't the one that the free-electron formula would fit, nor the share that keeps its wavevector. The added resistivity times the thickness is for one such face on a film that is much thicker than the mean free path, and doesn't depend on that path. Both are means over the current's directions in the face, unless one is named. A point defect's cross-section is the rise in drift_lost over the flat bare face's, times the area for each defect. The atoms are frozen. Left out are roughness on scales beyond the cell, any conduction by surface states or by a covering layer itself, collisions while an electron lingers at the face, and a thin film's own quantised bands. This method missed its lab check. The main method differed from 14 measured rises in resistivity of thin single-crystal films, of 6 elemental metals, by a factor of 1.8 on average (all too low), with a guessed roughness or cover and the other face diffuse. In the one magnet it was over fourfold too low. It differed from 12 measured effects of covering or roughening a face by a factor of 2.0 on average, and on differences between one metal's covers did hardly better than predicting none. Nearly all of those measurements are from one laboratory. No compound has a firm check. Earlier calculations of scattering at faces missed too. For adsorbates in eight small cells, a cutoff of 570 eV, a thicker slab and a denser self-consistent mesh each moved drift_lost by at most 1.5%, four times the summed k-points by at most 3% (but one bare face's by 7%), and a deeper and finer relaxation by at most 6%. Cells 1.5 times as wide moved it by at most 3% for four rough faces and by +13% for an oxidised one, and raised four lone adsorbates' cross-sections by 0 to 23%. A smearing of 0.2 eV can itself change a face's reflections. Quantum wave packets, in tight-binding models fitted to DFT, were run on wide unrelaxed films 4 to 10 nm thick, with a lifetime of 15 fs. Their rise over the bulk's resistivity was the following multiple of this model's for the same finite film: 1.07 to 1.4 for rough Cu(111) and Cu(100), 1.4 to 1.6 for rough Rh(111), 1.6 to 2.4 for rough Mo(100), 0.8 to 0.9 for flat Cu(111), 1.2 to 1.3 for flat Rh(111), and 1.6 to 1.9 for flat Mo(100). On flat Cu(100) they gave a rise of 2 to 4%, where this model gives under 0.5%."]}]}